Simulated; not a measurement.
{"formula": "ZrPt9Sb2", "space_group": "P4/mmm", "property": "orbital make-up of the electronic states", "method": {"name": "r²SCAN, with Löwdin's projections of the states", "program": "our DFT code", "known_error": "In our tests on 61 crystals, our DFT code and VASP agreed within 0.05 eV on a centre and 1 point on a share nine times in ten, but another choice of orbitals often changes a share by 10 to 60% of itself, and typically moves a centre by 0.1 eV, or by 0.3 for an early metal's d and 0.7 for a metal's p."}, "notes": ["Our DFT code projects the states on free atoms' orbitals, made orthogonal by Löwdin's method, and our own script averages over energy, so counts and shares are approximate.", "A shell's centre is the mean energy of the middle 80% of its filled states, over all its element's atoms, and its marks are the means around their 10% and 90% points. Its count includes its share of the bonds, so a formally empty shell has one too.", "Energies are from the Fermi level, and states are counted down to −12 eV, or −17 for Zr 4d, Sb 5s and Sb 5p. A shell may have gaps between its marks, so its centre is a mean and needn't be a level. Weight in a distant band can pull a mark far out, and the centre too.", "Densities of states are of both spins, and are converged to about 5%, except beside narrow peaks and in dips. Those at the Fermi level are averaged over about 0.1 eV, so beside a steep edge they take in its tail.", "The rest of the states lies in shells that aren't named, such as most elements' outer s, or in no orbital, as between the atoms. Most metals' empty p shells aren't projected on, so their neighbours' counts and shares take in part of that weight.", "These states are calculated without spin–orbit coupling, which would split Pt 5d and Sb 5p."], "values": {"filled_shells": {"Zr 4d": {"electrons_per_atom": 2.9, "centre_eV": -4.01, "lower_mark_eV": -6.5, "upper_mark_eV": -1.5}, "Pt 5d": {"electrons_per_atom": 9.0, "centre_eV": -3.47, "lower_mark_eV": -5.9, "upper_mark_eV": -1.2}, "Sb 5s": {"electrons_per_atom": 1.7, "centre_eV": -10.16, "lower_mark_eV": -12.1, "upper_mark_eV": -2.4}, "Sb 5p": {"electrons_per_atom": 3.1, "centre_eV": -5.17, "lower_mark_eV": -7.6, "upper_mark_eV": -1.0}}, "states_at_the_fermi_level_per_eV_per_atom": 0.57, "mean_states_per_eV_per_atom_in_ranges_from_the_fermi_level": {"−1.5 to 0 eV": 0.7, "−0.3 to 0 eV": 0.53, "0 to 0.3 eV": 0.41, "0 to 1.5 eV": 0.42}, "shares_at_the_fermi_level_percent": {"Pt 5d": 72, "Sb 5p": 16, "Zr 4d": 3, "Sb 5s": 1, "the rest": 8}, "states_at_the_fermi_level_per_eV_per_atom_of_its_element": {"Zr 4d": 0.2, "Pt 5d": 0.54, "Sb 5s": 0.045, "Sb 5p": 0.56}}, "structure": {"cell": {"a": 3.957, "c": 12.891}, "sites": [["Zr", "1a", 0, 0, 0], ["Pt", "1c", 0.5, 0.5, 0], ["Pt", "2e", 0, 0.5, 0.5], ["Pt", "2h", 0.5, 0.5, 0.3087], ["Pt", "4i", 0, 0.5, 0.1542], ["Sb", "2g", 0, 0, 0.3451]], "relaxed_in": "r²SCAN", "starting_structure": "a calculated one from the Alexandria database"}, "ground_state": {"method": "r²SCAN", "program": "our DFT code", "energy_above_hull_meV_per_atom": 102, "magnetic_order": "none"}, "notes_on_the_results": {"notes": ["Within 1.5 eV of the Fermi level the density of states, per eV and atom and averaged over about 0.1 eV, is highest (0.88) at the lower end of that range. Within 1.5 eV of the Fermi level it is lowest (0.22) at +0.35 eV."]}, "run_times": {"this_property": ["Our DFT code, r²SCAN single point with density of states (12 atoms, 243 k-points, 1,445-point k-mesh for the density of states): 13 s on 16 vCPUs (AMD EPYC)."]}}